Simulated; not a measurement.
{"material": "amorphous Y₀.₉Hf₀.₁O₁.₅₅ on SiGe₃", "family": "amorphous insulators on silicon, germanium and other cubic channels", "design": {"channel": "SiGe3", "host": "Y", "guest": "Hf", "share": 0.1, "nitrogen": 0}, "what": "one periodic stack of amorphous Y₀.₉Hf₀.₁O₁.₅₅ and SiGe₃(001), with two interfaces", "formula": "Hf5Y42Ge64O89Si24", "method": "A stack is periodic, with two abrupt interfaces on SiGe₃(001), and has no native oxide, interlayer, hydrogen or fixed charge. The insulator has just enough extra anions to take the electrons of the faces' cut bonds. The channel is an unstrained, ordered cell of eight atoms, and not a random alloy. The insulator was melted and quenched between the faces by the learned potential PET-MAD, with every mass set to 25 u, under restraints that keep the channel whole, its back bonds free of anions, the anions apart and the film unpolarised. Then r²SCAN relaxed it for up to about eight steps at one k-point, with the channel's inner planes held, and lined up the two sides by the potentials at their atoms. The insulator's edges are medians over 6 cells of the glass alone, which PET-MAD quenched and r²SCAN relaxed. They are from PBE0 with 1/ε∞ of exact exchange, in one snapshot of PET-MAD's zero-point and 300 K vibrations. The channel's edges are HSE06's at r²SCAN's lattice, with the valence edge raised as spin–orbit coupling raises r²SCAN's. The code is our DFT code, but for the channel's lattice and spin–orbit shift and the glass's ε∞, which are VASP's.", "check_against_measurements": {"summary": "This method failed its check, against internal photoemission from one group on 12 channels and photoemission from seven groups on silicon. Between channels, a change in the insulator's conduction edge over the channel's valence edge was 0.68 eV off (root mean square), where 0.5 was allowed and predicting no change gives 0.70. A change of insulator was 0.69 eV off for electrons, against 0.64, and 0.87 for holes, against 0.92. Without silica, both were about twice as far off as predicting no change. Against internal photoemission, the conduction edges of insulators other than silica lay 0.5 eV too low on silicon, on average, and 0.5 eV too high on germanium. Barriers for holes were 0.7 eV too high on average, and Al₂O₃'s and HfO₂'s on silicon 0.9 to 2.3 eV too high. Nine of the alloy channels weren't compared, SiGe among them. The channel's gap, which the barrier for electrons subtracts, is unchecked, as are the density, the permittivity and the bonds.", "properties": {}}, "caveats": ["The potential feels no long-range field, and it sets where the ions near the interface end up, and so the interface's dipole. Melting eight pairs again in r²SCAN moved their mean barriers by up to 0.7 eV, and the standard errors leave that out.", "A stack has a gap if r²SCAN gives it over 0.3 eV at its one k-point. The others are averaged in, and the mean is unsound if they are the majority.", "By our own rule, a cell is partly crystallised if its cations' strongest Bragg peak is over half a perfect crystal's. Glassy ones have 0.15 to 0.4 of it, and some lie between.", "The hybrid's gaps of these glasses can miss those of real films by about 2 eV either way. Silica's is 9.9 eV against a measured 8.9 (Afanas'ev and Stesmans, 2000)."], "this_stack": {"electron_barrier_ev": 1.989, "hole_barrier_ev": 2.94, "r2scan_gap_at_one_k_point_ev": 0.19}, "mean_of_all_stacks": {"electron_barrier_ev": 2.135, "hole_barrier_ev": 2.794, "percent_with_a_gap": 80.0}, "partly_crystallised": false, "strongest_bragg_peak_of_the_cations": 0.301, "mean_atom_of_the_channel_faces": {"bonds_to_insulator_anions": 2.062, "bonds_to_insulator_cations": 0.0, "bonds_along_the_face": 0.0, "share_with_under_four_bonds": 0.062}, "largest_force_left_ev_angstrom": 0.089, "quench_ps": 13.8, "structure_from_learned_potential": {"lattice_angstrom": [[11.229, 0.0, 0.0], [0.0, 11.229, 0.0], [0.0, 0.0, 32.347]], "sites_fractional": [["Ge", 0.9835, 0.9878, 0.4322], ["Ge", 0.2689, 0.2612, 0.4382], ["Ge", 0.0189, 0.5221, 0.4261], ["Ge", 0.2256, 0.744, 0.4382], ["Ge", 0.5312, 0.0187, 0.4372], ["Ge", 0.7284, 0.242, 0.424], ["Ge", 0.4868, 0.4708, 0.4384], ["Ge", 0.7787, 0.7663, 0.4374], ["Ge", 0.3782, 0.1204, 0.3929], ["Ge", 0.3757, 0.6247, 0.3973], ["Ge", 0.8713, 0.1208, 0.3871], ["Ge", 0.8737, 0.6325, 0.3865], ["Si", 0.1345, 0.3726, 0.3912], ["Si", 0.126, 0.8788, 0.3898], ["Si", 0.6142, 0.3803, 0.3855], ["Si", 0.6362, 0.8766, 0.3938], ["Si", 0.2514, 0.0005, 0.3488], ["Si", 0.2536, 0.5017, 0.3496], ["Si", 0.7471, 0.9959, 0.3468], ["Si", 0.7484, 0.5006, 0.347], ["Ge", 0.0035, 0.2523, 0.3484], ["Ge", 0.0042, 0.7556, 0.3458], ["Ge", 0.4959, 0.2471, 0.3462], ["Ge", 0.5024, 0.7517, 0.3518], ["Ge", 0.1264, 0.1236, 0.3038], ["Ge", 0.3736, 0.3764, 0.3038], ["Ge", 0.1264, 0.6236, 0.3038], ["Ge", 0.3736, 0.8764, 0.3038], ["Ge", 0.6264, 0.1236, 0.3038], ["Ge", 0.8736, 0.3764, 0.3038], ["Ge", 0.6264, 0.6236, 0.3038], ["Ge", 0.8736, 0.8764, 0.3038], ["Ge", 0.0014, 0.9986, 0.2594], ["Ge", 0.2486, 0.2514, 0.2594], ["Ge", 0.0014, 0.4986, 0.2594], ["Ge", 0.2486, 0.7514, 0.2594], ["Ge", 0.5014, 0.9986, 0.2594], ["Ge", 0.7486, 0.2514, 0.2594], ["Ge", 0.5014, 0.4986, 0.2594], ["Ge", 0.7486, 0.7514, 0.2594], ["Ge", 0.3736, 0.1236, 0.216], ["Ge", 0.3736, 0.6236, 0.216], ["Ge", 0.8736, 0.1236, 0.216], ["Ge", 0.8736, 0.6236, 0.216], ["Si", 0.1264, 0.3764, 0.216], ["Si", 0.1264, 0.8764, 0.216], ["Si", 0.6264, 0.3764, 0.216], ["Si", 0.6264, 0.8764, 0.216], ["Si", 0.2486, 0.9986, 0.1736], ["Si", 0.2486, 0.4986, 0.1736], ["Si", 0.7486, 0.9986, 0.1736], ["Si", 0.7486, 0.4986, 0.1736], ["Ge", 0.0014, 0.2514, 0.1736], ["Ge", 0.0014, 0.7514, 0.1736], ["Ge", 0.5014, 0.2514, 0.1736], ["Ge", 0.5014, 0.7514, 0.1736], ["Ge", 0.1264, 0.1236, 0.1302], ["Ge", 0.3736, 0.3764, 0.1302], ["Ge", 0.1264, 0.6236, 0.1302], ["Ge", 0.3736, 0.8764, 0.1302], ["Ge", 0.6264, 0.1236, 0.1302], ["Ge", 0.8736, 0.3764, 0.1302], ["Ge", 0.6264, 0.6236, 0.1302], ["Ge", 0.8736, 0.8764, 0.1302], ["Ge", 0.9929, 0.0046, 0.0867], ["Ge", 0.2507, 0.257, 0.0843], ["Ge", 0.0035, 0.5035, 0.0816], ["Ge", 0.2457, 0.7546, 0.0861], ["Ge", 0.5031, 0.0026, 0.0818], ["Ge", 0.7486, 0.2541, 0.0849], ["Ge", 0.499, 0.4991, 0.0855], ["Ge", 0.7511, 0.7546, 0.0837], ["Ge", 0.3628, 0.1233, 0.039], ["Ge", 0.351, 0.6076, 0.0443], ["Ge", 0.8598, 0.118, 0.0411], ["Ge", 0.8726, 0.6283, 0.037], ["Si", 0.1534, 0.3992, 0.0373], ["Si", 0.1096, 0.8731, 0.0449], ["Si", 0.6267, 0.378, 0.0403], ["Si", 0.6427, 0.8885, 0.0372], ["Si", 0.2038, 0.0158, 0.002], ["Si", 0.2809, 0.4494, 0.9738], ["Si", 0.7609, 0.9381, 0.9716], ["Si", 0.7147, 0.5289, 0.9961], ["Ge", 0.0167, 0.2527, 0.0115], ["Ge", 0.9984, 0.759, 0.991], ["Ge", 0.4821, 0.267, 0.9968], ["Ge", 0.5038, 0.7364, 0.0135], ["Y", 0.0965, 0.197, 0.5409], ["Y", 0.0027, 0.8897, 0.658], ["Hf", 0.3237, 0.2086, 0.8994], ["O", 0.2606, 0.3492, 0.9365], ["Y", 0.3939, 0.2849, 0.7979], ["O", 0.523, 0.9853, 0.6288], ["O", 0.8085, 0.0636, 0.6817], ["O", 0.9581, 0.2575, 0.7903], ["O", 0.8698, 0.9317, 0.6076], ["O", 0.9722, 0.3078, 0.9606], ["O", 0.5623, 0.0281, 0.7168], ["O", 0.7437, 0.6879, 0.481], ["O", 0.1361, 0.7745, 0.6354], ["Y", 0.6303, 0.4058, 0.8851], ["Y", 0.978, 0.3931, 0.7427], ["Hf", 0.363, 0.939, 0.8433], ["Y", 0.0812, 0.021, 0.8517], ["O", 0.1219, 0.6264, 0.4526], ["O", 0.3682, 0.3749, 0.4554], ["O", 0.2768, 0.5751, 0.948], ["Y", 0.3996, 0.3661, 0.6858], ["O", 0.5944, 0.4944, 0.6858], ["Y", 0.4201, 0.1444, 0.608], ["O", 0.6545, 0.4712, 0.8219], ["Y", 0.9679, 0.1114, 0.9333], ["O", 0.2915, 0.9111, 0.697], ["O", 0.064, 0.0661, 0.645], ["O", 0.7948, 0.368, 0.7196], ["Y", 0.9586, 0.7059, 0.7477], ["O", 0.6594, 0.801, 0.5938], ["O", 0.0729, 0.4036, 0.5466], ["O", 0.3335, 0.5796, 0.683], ["O", 0.6308, 0.1385, 0.4519], ["O", 0.569, 0.4906, 0.4824], ["Y", 0.5149, 0.6179, 0.6454], ["Y", 0.7107, 0.8917, 0.6523], ["Y", 0.6675, 0.2097, 0.7042], ["O", 0.0276, 0.0496, 0.4788], ["O", 0.0014, 0.769, 0.5508], ["O", 0.7993, 0.5952, 0.7547], ["O", 0.5516, 0.7872, 0.6794], ["O", 0.5762, 0.1665, 0.5658], ["Y", 0.8134, 0.1705, 0.8307], ["O", 0.8041, 0.3255, 0.6316], ["O", 0.8696, 0.4447, 0.8741], ["O", 0.1792, 0.1131, 0.9009], ["O", 0.4532, 0.7877, 0.9645], ["O", 0.6974, 0.229, 0.8812], ["Y", 0.1232, 0.6714, 0.8351], ["O", 0.3651, 0.9368, 0.5619], ["O", 0.7535, 0.4913, 0.949], ["O", 0.436, 0.1006, 0.8065], ["O", 0.0455, 0.2363, 0.7074], ["Y", 0.5047, 0.6703, 0.828], ["Y", 0.5696, 0.9367, 0.5554], ["O", 0.9531, 0.5373, 0.6244], ["O", 0.8781, 0.5575, 0.5478], ["O", 0.0149, 0.5111, 0.7988], ["O", 0.783, 0.306, 0.4691], ["O", 0.8921, 0.8851, 0.9803], ["O", 0.8452, 0.7462, 0.6659], ["O", 0.694, 0.8811, 0.9306], ["O", 0.1265, 0.9955, 0.5495], ["O", 0.206, 0.8393, 0.8667], ["Y", 0.7612, 0.4924, 0.4965], ["O", 0.4895, 0.6, 0.7663], ["O", 0.0204, 0.5619, 0.7064], ["O", 0.1053, 0.1212, 0.9886], ["O", 0.8917, 0.8709, 0.4552], ["O", 0.7325, 0.9842, 0.5241], ["Y", 0.3056, 0.5798, 0.7522], ["Y", 0.2829, 0.9971, 0.5046], ["Y", 0.2714, 0.4241, 0.5798], ["O", 0.7572, 0.3618, 0.551], ["O", 0.2965, 0.389, 0.7484], ["Y", 0.7249, 0.1787, 0.5207], ["O", 0.1583, 0.7196, 0.7667], ["Y", 0.5857, 0.0128, 0.7844], ["O", 0.3078, 0.5941, 0.8268], ["O", 0.4199, 0.0562, 0.8869], ["O", 0.2234, 0.9962, 0.8059], ["O", 0.6861, 0.0074, 0.8455], ["Y", 0.9225, 0.0912, 0.7435], ["O", 0.2321, 0.1891, 0.4847], ["O", 0.2075, 0.3998, 0.6437], ["O", 0.2389, 0.8123, 0.487], ["O", 0.9525, 0.9499, 0.8955], ["O", 0.2373, 0.303, 0.8484], ["O", 0.4129, 0.4137, 0.991], ["O", 0.449, 0.3293, 0.8662], ["Y", 0.0469, 0.3577, 0.8437], ["O", 0.026, 0.2689, 0.6082], ["O", 0.9229, 0.0078, 0.8087], ["Y", 0.1911, 0.902, 0.7504], ["Y", 0.6329, 0.4753, 0.753], ["O", 0.267, 0.2283, 0.5758], ["Y", 0.5858, 0.7188, 0.9196], ["O", 0.1043, 0.5256, 0.8837], ["Hf", 0.4567, 0.9323, 0.6828], ["O", 0.4354, 0.8012, 0.882], ["Y", 0.0548, 0.5932, 0.5224], ["O", 0.5015, 0.5618, 0.8901], ["Hf", 0.1422, 0.2254, 0.6559], ["Y", 0.3164, 0.4828, 0.8827], ["O", 0.7703, 0.076, 0.9553], ["Y", 0.9513, 0.4822, 0.9312], ["O", 0.5437, 0.2523, 0.6516], ["Y", 0.1927, 0.8154, 0.5733], ["O", 0.3138, 0.1874, 0.6662], ["O", 0.6966, 0.7109, 0.8574], ["O", 0.4754, 0.9756, 0.4855], ["O", 0.2434, 0.9413, 0.9625], ["O", 0.6992, 0.5591, 0.616], ["Y", 0.2857, 0.7839, 0.9303], ["O", 0.4665, 0.8569, 0.8015], ["O", 0.7406, 0.1337, 0.7659], ["Y", 0.8233, 0.5749, 0.8252], ["O", 0.9027, 0.1465, 0.5515], ["Y", 0.8882, 0.1343, 0.6215], ["Y", 0.6114, 0.0809, 0.9074], ["Y", 0.9274, 0.9477, 0.5315], ["Hf", 0.9152, 0.4048, 0.5846], ["Y", 0.1407, 0.585, 0.6532], ["O", 0.9691, 0.1931, 0.8725], ["O", 0.4893, 0.2161, 0.9444], ["O", 0.5286, 0.3057, 0.7439], ["Y", 0.8325, 0.7005, 0.5917], ["O", 0.4466, 0.4557, 0.6085], ["O", 0.9374, 0.7407, 0.8191], ["O", 0.9489, 0.4895, 0.4724], ["O", 0.0065, 0.9047, 0.7275], ["Y", 0.8051, 0.5249, 0.6731], ["Y", 0.6262, 0.3664, 0.6031], ["O", 0.2073, 0.6116, 0.5703], ["O", 0.6162, 0.6355, 0.9864], ["Y", 0.8235, 0.8716, 0.8556]]}, "structure_after_r2scan": {"lattice_angstrom": [[11.229, 0.0, 0.0], [0.0, 11.229, 0.0], [0.0, 0.0, 32.347]], "sites_fractional": [["Ge", 0.974, 0.9893, 0.4338], ["Ge", 0.2667, 0.2544, 0.436], ["Ge", 0.0163, 0.5178, 0.4257], ["Ge", 0.2207, 0.7398, 0.4396], ["Ge", 0.5274, 0.0115, 0.4365], ["Ge", 0.7229, 0.2361, 0.424], ["Ge", 0.4793, 0.4647, 0.4383], ["Ge", 0.7783, 0.76, 0.4376], ["Ge", 0.378, 0.1163, 0.392], ["Ge", 0.3717, 0.6226, 0.3984], ["Ge", 0.8674, 0.1191, 0.3868], ["Ge", 0.8735, 0.6294, 0.3862], ["Si", 0.1325, 0.3699, 0.3912], ["Si", 0.1231, 0.8802, 0.3927], ["Si", 0.6119, 0.3777, 0.3863], ["Si", 0.6353, 0.8715, 0.3942], ["Si", 0.2486, 0.9974, 0.3486], ["Si", 0.2519, 0.5002, 0.3494], ["Si", 0.7447, 0.9933, 0.3463], ["Si", 0.7463, 0.4985, 0.3468], ["Ge", 0.0016, 0.2506, 0.3479], ["Ge", 0.0041, 0.7564, 0.3463], ["Ge", 0.4956, 0.2455, 0.3457], ["Ge", 0.5003, 0.7489, 0.3515], ["Ge", 0.1264, 0.1236, 0.3038], ["Ge", 0.3736, 0.3764, 0.3038], ["Ge", 0.1264, 0.6236, 0.3038], ["Ge", 0.3736, 0.8764, 0.3038], ["Ge", 0.6264, 0.1236, 0.3038], ["Ge", 0.8736, 0.3764, 0.3038], ["Ge", 0.6264, 0.6236, 0.3038], ["Ge", 0.8736, 0.8764, 0.3038], ["Ge", 0.0014, 0.9986, 0.2594], ["Ge", 0.2486, 0.2514, 0.2594], ["Ge", 0.0014, 0.4986, 0.2594], ["Ge", 0.2486, 0.7514, 0.2594], ["Ge", 0.5014, 0.9986, 0.2594], ["Ge", 0.7486, 0.2514, 0.2594], ["Ge", 0.5014, 0.4986, 0.2594], ["Ge", 0.7486, 0.7514, 0.2594], ["Ge", 0.3736, 0.1236, 0.216], ["Ge", 0.3736, 0.6236, 0.216], ["Ge", 0.8736, 0.1236, 0.216], ["Ge", 0.8736, 0.6236, 0.216], ["Si", 0.1264, 0.3764, 0.216], ["Si", 0.1264, 0.8764, 0.216], ["Si", 0.6264, 0.3764, 0.216], ["Si", 0.6264, 0.8764, 0.216], ["Si", 0.2486, 0.9986, 0.1736], ["Si", 0.2486, 0.4986, 0.1736], ["Si", 0.7486, 0.9986, 0.1736], ["Si", 0.7486, 0.4986, 0.1736], ["Ge", 0.0014, 0.2514, 0.1736], ["Ge", 0.0014, 0.7514, 0.1736], ["Ge", 0.5014, 0.2514, 0.1736], ["Ge", 0.5014, 0.7514, 0.1736], ["Ge", 0.1264, 0.1236, 0.1302], ["Ge", 0.3736, 0.3764, 0.1302], ["Ge", 0.1264, 0.6236, 0.1302], ["Ge", 0.3736, 0.8764, 0.1302], ["Ge", 0.6264, 0.1236, 0.1302], ["Ge", 0.8736, 0.3764, 0.1302], ["Ge", 0.6264, 0.6236, 0.1302], ["Ge", 0.8736, 0.8764, 0.1302], ["Ge", 0.9959, 0.9989, 0.0867], ["Ge", 0.254, 0.2539, 0.0841], ["Ge", 0.0037, 0.5032, 0.0818], ["Ge", 0.2441, 0.7537, 0.087], ["Ge", 0.503, 0.9996, 0.0826], ["Ge", 0.7465, 0.2533, 0.0852], ["Ge", 0.5035, 0.4914, 0.0863], ["Ge", 0.7505, 0.7512, 0.0845], ["Ge", 0.3647, 0.1175, 0.0387], ["Ge", 0.3476, 0.5974, 0.0487], ["Ge", 0.8799, 0.1337, 0.0434], ["Ge", 0.8724, 0.6275, 0.0378], ["Si", 0.1674, 0.4107, 0.0391], ["Si", 0.1112, 0.8687, 0.0447], ["Si", 0.6268, 0.3728, 0.0391], ["Si", 0.6323, 0.8757, 0.0381], ["Si", 0.2082, 0.0079, 0.0024], ["Si", 0.2761, 0.4352, 0.9729], ["Si", 0.7533, 0.9281, 0.9734], ["Si", 0.7174, 0.5244, 0.9974], ["Ge", 0.0344, 0.2523, 0.0094], ["Ge", 0.9949, 0.7593, 0.9912], ["Ge", 0.4819, 0.26, 0.9964], ["Ge", 0.4973, 0.7223, 0.0132], ["Y", 0.0825, 0.1808, 0.5359], ["Y", 0.9947, 0.869, 0.6572], ["Hf", 0.3129, 0.1915, 0.8987], ["O", 0.2573, 0.3332, 0.9366], ["Y", 0.386, 0.265, 0.7965], ["O", 0.5237, 0.9708, 0.6272], ["O", 0.7989, 0.0435, 0.6818], ["O", 0.9477, 0.2392, 0.7903], ["O", 0.8621, 0.9153, 0.6071], ["O", 0.9801, 0.298, 0.9593], ["O", 0.5516, 0.0078, 0.7171], ["O", 0.7433, 0.6816, 0.4816], ["O", 0.127, 0.7561, 0.633], ["Y", 0.6178, 0.3879, 0.8836], ["Y", 0.9689, 0.3746, 0.7422], ["Hf", 0.3578, 0.9204, 0.8431], ["Y", 0.0743, 0.0029, 0.8522], ["O", 0.1169, 0.6218, 0.454], ["O", 0.3644, 0.3652, 0.4567], ["O", 0.2682, 0.5614, 0.9481], ["Y", 0.3902, 0.3483, 0.6825], ["O", 0.5849, 0.475, 0.6855], ["Y", 0.4101, 0.1239, 0.604], ["O", 0.6419, 0.4615, 0.8219], ["Y", 0.9647, 0.0965, 0.9345], ["O", 0.2868, 0.8886, 0.6973], ["O", 0.0542, 0.0469, 0.6463], ["O", 0.7857, 0.3477, 0.7196], ["Y", 0.9526, 0.6839, 0.7467], ["O", 0.6523, 0.7795, 0.5925], ["O", 0.0634, 0.3843, 0.5455], ["O", 0.3258, 0.5596, 0.6815], ["O", 0.6264, 0.1307, 0.4519], ["O", 0.5614, 0.4888, 0.4824], ["Y", 0.5088, 0.5989, 0.6443], ["Y", 0.7035, 0.8736, 0.6508], ["Y", 0.6562, 0.189, 0.7043], ["O", 0.9897, 0.063, 0.481], ["O", 0.9935, 0.7533, 0.5501], ["O", 0.7921, 0.5759, 0.7552], ["O", 0.5407, 0.772, 0.6773], ["O", 0.5682, 0.1643, 0.5654], ["Y", 0.8051, 0.1498, 0.8304], ["O", 0.796, 0.3087, 0.6311], ["O", 0.8621, 0.4264, 0.873], ["O", 0.1672, 0.0979, 0.9025], ["O", 0.4458, 0.7687, 0.9642], ["O", 0.6857, 0.2117, 0.8793], ["Y", 0.1167, 0.6524, 0.834], ["O", 0.3603, 0.935, 0.5641], ["O", 0.758, 0.4885, 0.9505], ["O", 0.4299, 0.0802, 0.8069], ["O", 0.0381, 0.2166, 0.7082], ["Y", 0.4979, 0.6489, 0.8276], ["Y", 0.5638, 0.9135, 0.5546], ["O", 0.9455, 0.5164, 0.6232], ["O", 0.8707, 0.5401, 0.5477], ["O", 0.0075, 0.4932, 0.7981], ["O", 0.7751, 0.2978, 0.4699], ["O", 0.8889, 0.8885, 0.9841], ["O", 0.8375, 0.7276, 0.665], ["O", 0.6909, 0.8648, 0.9331], ["O", 0.1171, 0.9796, 0.5461], ["O", 0.1997, 0.821, 0.8671], ["Y", 0.7532, 0.483, 0.4957], ["O", 0.4807, 0.5799, 0.7657], ["O", 0.0148, 0.5417, 0.7052], ["O", 0.1114, 0.1146, 0.9886], ["O", 0.8905, 0.865, 0.4563], ["O", 0.723, 0.972, 0.5259], ["Y", 0.2984, 0.5607, 0.7502], ["Y", 0.2854, 0.9932, 0.5058], ["Y", 0.2626, 0.4029, 0.5777], ["O", 0.7483, 0.3486, 0.5503], ["O", 0.291, 0.3695, 0.7467], ["Y", 0.7168, 0.167, 0.5201], ["O", 0.1517, 0.7004, 0.7662], ["Y", 0.5784, 0.9911, 0.7842], ["O", 0.3014, 0.5751, 0.8261], ["O", 0.4104, 0.0402, 0.8873], ["O", 0.2161, 0.9759, 0.8062], ["O", 0.6786, 0.9877, 0.8462], ["Y", 0.9137, 0.0711, 0.743], ["O", 0.2193, 0.1724, 0.4798], ["O", 0.2023, 0.3782, 0.6425], ["O", 0.2387, 0.806, 0.489], ["O", 0.9456, 0.9342, 0.8968], ["O", 0.2272, 0.2813, 0.8484], ["O", 0.408, 0.405, 0.9909], ["O", 0.4391, 0.313, 0.8646], ["Y", 0.0369, 0.338, 0.843], ["O", 0.0203, 0.2512, 0.6089], ["O", 0.9164, 0.9882, 0.8094], ["Y", 0.1838, 0.8831, 0.75], ["Y", 0.6247, 0.4562, 0.7523], ["O", 0.2626, 0.209, 0.5687], ["Y", 0.5801, 0.7027, 0.9193], ["O", 0.0986, 0.5072, 0.8824], ["Hf", 0.4488, 0.9184, 0.6805], ["O", 0.4308, 0.7849, 0.8819], ["Y", 0.0461, 0.5757, 0.522], ["O", 0.4927, 0.5444, 0.891], ["Hf", 0.1328, 0.2058, 0.6562], ["Y", 0.3084, 0.4654, 0.8817], ["O", 0.7591, 0.0665, 0.9579], ["Y", 0.9473, 0.4679, 0.929], ["O", 0.5347, 0.2332, 0.6518], ["Y", 0.1813, 0.8002, 0.5701], ["O", 0.305, 0.1631, 0.6629], ["O", 0.6915, 0.6941, 0.8584], ["O", 0.4734, 0.9655, 0.4852], ["O", 0.2481, 0.9326, 0.963], ["O", 0.6894, 0.5406, 0.6157], ["Y", 0.2786, 0.7714, 0.9303], ["O", 0.4593, 0.8361, 0.8014], ["O", 0.7333, 0.1097, 0.7658], ["Y", 0.8146, 0.5585, 0.8247], ["O", 0.8913, 0.1351, 0.5534], ["Y", 0.8803, 0.1173, 0.622], ["Y", 0.6029, 0.0657, 0.9076], ["Y", 0.9158, 0.9338, 0.5314], ["Hf", 0.9065, 0.3841, 0.5832], ["Y", 0.1336, 0.5658, 0.6504], ["O", 0.9591, 0.1747, 0.873], ["O", 0.4873, 0.2067, 0.9441], ["O", 0.524, 0.2846, 0.7453], ["Y", 0.8256, 0.6806, 0.5915], ["O", 0.4361, 0.4346, 0.6089], ["O", 0.931, 0.7219, 0.8196], ["O", 0.9416, 0.4816, 0.4711], ["O", 0.9991, 0.8833, 0.727], ["Y", 0.7965, 0.4997, 0.6711], ["Y", 0.6158, 0.3443, 0.6019], ["O", 0.1972, 0.5919, 0.5703], ["O", 0.6143, 0.6261, 0.9877], ["Y", 0.8183, 0.8542, 0.8561]]}, "definitions": "The barrier for holes is the channel's valence edge less the insulator's, and that for electrons is the insulator's conduction edge less the channel's. By our own rule, the glass's valence edge passes over one filled level for every 20 anions, which in oxides usually puts it 0.2 to 0.7 eV under the highest, and with nitrogen can put it further. Its conduction edge passes over up to as many empty levels that are spread over fewer than ten atoms.", "run_times": ["r²SCAN and HSE06 on the channel's crystal in our DFT code (8 atoms): 227 s on 16 vCPUs (AMD EPYC).", "melt, quench and vibrations of the glass with PET-MAD, 6 runs (102 atoms): 1,525 to 1,653 s each on 4 vCPUs (AMD EPYC).", "r²SCAN relaxation of the glass in our DFT code, 6 runs (102 atoms): 103 to 610 s each on 16 vCPUs (AMD EPYC, Intel Xeon).", "levels of the glass in our DFT code, once with HSE06 and twice with dielectric-dependent PBE0, 6 runs (102 atoms): 237 to 523 s each on 16 vCPUs (AMD EPYC).", "melt and quench of the insulator on the channel with PET-MAD, 10 runs (224 atoms): 511 to 1,860 s each on 16 vCPUs (AMD EPYC, Intel Xeon).", "r²SCAN relaxation of the stack in our DFT code, 10 runs (224 atoms): 232 to 543 s each on 16 vCPUs (AMD EPYC, Intel Xeon)."]}